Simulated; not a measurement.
{"step": "Hdmpd* → dmpd* + H*", "abbreviations": {"dmpd": "2,4-dimethylpentadienyl, C7H11", "Hdmpd": "2,4-dimethyl-1,3-pentadiene, C7H12"}, "face": "Ru(0001)", "about": "Part of a network of reactions for the thermal atomic layer deposition of Ru on itself. The slab was cut from the crystal at rev-vdW-DF2's lattice (a = 2.711, c = 4.276 Å), and is 6.4 Å thick, with its lowest 50% of atoms held. In rev-vdW-DF2's tests of this slab with Cl, CO and an adatom, a finer k-mesh than the energies' moved an energy of adsorption by up to 0.01 eV (0.5%), a wider cell (where the site was the same) by 0.01 eV (0.6%), and more held layers by 0.07 eV (3.3%), where the percentages are of those energies' mean size.", "method": "Plane-wave PAW DFT in our DFT code. rev-vdW-DF2 made the structures and vibrations, from starts that learned potentials proposed, and r²SCAN+rVV10, optB88-vdW and RPBE are single points on those structures. optB88-vdW is close kin to rev-vdW-DF2, so their agreement shows little, and RPBE has no dispersion, so it binds large fragments too weakly. A star marks what is adsorbed. Each fragment is alone in its cell on a clean face, where a film that grows is crowded and rough. Energies are electronic, with no zero-point energy unless they say so. The slab is Ru64, with its lowest 32 atoms held, in a cell of 1.02 nm² by 25 Å, with a dipole correction. Its k-mesh is 2×2 shifted for structures and 3×3 shifted for energies, which are extrapolated from a Gaussian smearing of 0.2 eV. Each energy had a search for lower electronic states. rev-vdW-DF2's also tested for a magnet, and the other methods have spin only where it found one. Wavenumbers are with the slab held still, so by the reduced mass the stretch of a bond to one of its atoms is too low, by up to about half where that atom is much the lighter. Reactants and products are each at their lowest found, and apart, from runs that aren't among those timed here. Free molecules and solids were relaxed in rev-vdW-DF2 too, in cells and meshes of their own, and each method has one cutoff for them and the slab. Atoms count as bonded within 1.22 times the sum of their covalent radii plus 0.1 Å, and hollows of different stacking aren't told apart.", "search": "The learned potential PET-MAD began 18 scans and 40 guesses with the bonds half made, and refined the lowest, which it also tried at 24 other places. DFT tried 3 of the lowest paths, and a lower one may exist. Moves between sites and conformers are taken to be faster than the step. One calculator jumped between all these structures, which is the likely cause of any warning on its trajectory's energy.", "known_errors": ["Against 15 barriers of small molecules on Ru, Rh, Ir and NiAl, derived from measurements (three are those of functionals that match molecular beams, one of them RPBE), the mean absolute error was 0.41 eV (46% of the mean size) in rev-vdW-DF2, 0.50 (55%) in r²SCAN+rVV10, 0.35 (39%) in optB88-vdW and 0.16 (18%) in RPBE. On average rev-vdW-DF2 put the 7 from the gas 0.56 eV (77%) too low, the 5 splittings on the surface 0.29 eV (31%) too low and the 3 recombinations 0.28 eV (22%) too high. In rev-vdW-DF2, 29 differences between them of over 0.2 eV (0.87 on average) were 58% off, and 86% had the right sign. So rev-vdW-DF2 missed our pass mark (0.2 eV and 25%, with differences under 50% off and 85% right in sign). RPBE met it. Trends between faces are barely tested. No measured case had a halogen, a precursor or a large ligand, or was on Mo or a silicide.", "A random 162 steps were searched again on PET-MAD alone, about three times as hard and from another seed. In rev-vdW-DF2 its top was over 0.1 eV lower (about 14% of a typical barrier) in 24, and that much higher in 11. Only 10 of the lower ones were converged saddles that lead to the products, and those were at most 0.5 eV lower.", "As a test of the program alone, VASP made r²SCAN+rVV10 single points on the same structures for 1099 steps of smaller fragments without spin. Its barriers differed from our DFT code's by a mean 0.004 eV (0.6% of their mean size), and by at most 0.03."], "outcome": "The top is a saddle that was converged on DFT's forces, with a negative curvature along its mode. DFT relaxations from its two sides gave the structures before and after it. Those could stop at 0.05 eV/Å, so either may be a shelf and no true minimum.", "top_above_the_reactants_eV": {"rev-vdW-DF2": 0.43, "r²SCAN+rVV10": 0.45, "optB88-vdW": 0.53, "RPBE": 0.53, "range": "0.10 eV, 21% of their mean size (0.10 eV without RPBE)"}, "top_above_the_free_molecule_eV": {"rev-vdW-DF2": -2.1, "r²SCAN+rVV10": -2.55, "optB88-vdW": -1.8, "RPBE": 0.15, "range": "2.70 eV, 164% of their mean size (0.75 eV without RPBE)", "signs": "differ, but only by RPBE's"}, "reaction_energy_eV": {"rev-vdW-DF2": -0.56, "r²SCAN+rVV10": -0.64, "optB88-vdW": -0.4, "RPBE": -0.37, "range": "0.27 eV, 55% of their mean size (0.24 eV without RPBE)", "signs": "agree"}, "rates": {"about": "By transition-state theory, at kT/h over the highest in free energy of the top and the two sides, with no tunnelling, diffusion or count of equivalent paths. Where two fragments meet, a constant is per site, and is to be multiplied by both coverages. The adsorbate's atoms vibrate harmonically on a rigid slab, with imaginary modes and those under 50 cm⁻¹ raised to that, which understates the entropy of what is loosely bound.", "°C": [200, 300, 400], "forward": {"rev-vdW-DF2_zero_point_change_to_the_top_eV": -0.14, "rev-vdW-DF2_prefactor_over_the_top_at_300_°C_per_s": "4.9e+12", "log10_rate_constant_per_s": {"rev-vdW-DF2": [9.5, 10.1, 10.5], "r²SCAN+rVV10": [9.3, 9.9, 10.4], "optB88-vdW": [8.5, 9.3, 9.8], "RPBE": [8.4, 9.2, 9.8], "range": [1.1, 0.9, 0.7], "range_without_RPBE": [1.0, 0.8, 0.7]}}, "backward": {"rev-vdW-DF2_zero_point_change_to_the_top_eV": 0.03, "rev-vdW-DF2_prefactor_over_the_top_at_300_°C_per_s": "1.2e+13", "log10_rate_constant_per_s": {"rev-vdW-DF2": [2.2, 4.1, 5.5], "r²SCAN+rVV10": [1.1, 3.2, 4.7], "optB88-vdW": [2.8, 4.7, 5.9], "RPBE": [3.1, 4.9, 6.2], "range": [2.0, 1.7, 1.5], "range_without_RPBE": [1.7, 1.5, 1.2]}}, "from_the_gas": {"about": "Of an ideal gas that is trapped at every collision, and then either leaves or takes this step, on 15 sites a nm².", "collisions_per_site_and_s_at_10_Pa": [8200.0, 7500.0, 6900.0], "log10_chance_per_collision": {"rev-vdW-DF2": [0.0, 0.0, 0.0], "r²SCAN+rVV10": [0.0, 0.0, 0.0], "optB88-vdW": [0.0, 0.0, 0.0], "RPBE": [-6.4, -6.4, -6.4], "range": [6.4, 6.4, 6.4], "range_without_RPBE": [0.0, 0.0, 0.0]}}}, "in_rev-vdW-DF2": {"apart": {"Hdmpd*": "C to 2 Ru (×2); C to 1 Ru (×2)", "dmpd*": "C to 3 Ru (×2); C to 1 Ru (×3); H to 1 Ru", "H*": "H to 3 Ru"}, "along_the_path": {"before": {"eV_against_the_top_on_the_structures_mesh": -0.44, "parting_C16–H18_Å": 1.1, "bonded": "C to 2 Ru (×2); C to 1 Ru (×2)"}, "top": {"eV_against_the_top_on_the_structures_mesh": 0.0, "parting_C16–H18_Å": 1.54, "bonded": "C to 2 Ru (×2); C to 1 Ru (×3); H to 1 Ru (×2)"}, "after": {"eV_against_the_top_on_the_structures_mesh": -0.7, "parting_C16–H18_Å": 2.55, "bonded": "C to 2 Ru; C to 1 Ru (×3); C to 3 Ru; H to 1 Ru; H to 3 Ru"}}, "at_the_top": {"bonds_to_the_slab_Å": {"C1–Ru(s)": [2.24, 2.43], "C4–Ru(s)": [2.15], "C9–Ru(s)": [2.37, 2.41], "H10–Ru(s)": [1.93], "C11–Ru(s)": [2.23], "C16–Ru(s)": [2.3], "H18–Ru(s)": [1.68]}, "own_bonds_Å": {"C1–C4": 1.46, "C4–C5": 1.51, "C4–C9": 1.46, "C9–H10": 1.16, "C9–C11": 1.46, "C11–C12": 1.52, "C11–C16": 1.5}, "bader_charge_e": -0.52, "bader_charges_e": {"C1": -0.24, "C4": -0.07, "C5": 0.04, "C9": -0.18, "C11": -0.07, "C12": 0.03, "C16": -0.14}, "work_function_eV": {"clean": 5.3, "with_it": 4.08}, "d_band_centre_of_the_bonded_atoms_when_clean_eV": -1.46, "largest_move_of_a_slab_atom_Å": 0.08, "wavenumbers_cm-1": "935i 79 98 118 167 203 207 216 260 289 296 321 324 367 435 469 505 540 574 695 706 741 836 931 961 979 992 1003 1034 1044 1086 1113 1183 1192 1232 1277 1334 1341 1350 1357 1397 1409 1415 1425 1448 1812 2331 2590 2888 2907 2944 2956 2975 2980 2997 2998 3038", "structure_Å": "C1 0.00 0.00 1.88; H2 0.00 -1.12 2.02; H3 -0.89 0.44 2.35; C4 1.26 0.68 2.18; C5 1.21 1.90 3.07; H6 0.20 2.35 3.03; H7 1.42 1.62 4.12; H8 1.92 2.68 2.77; C9 2.49 -0.06 1.88; H10 2.27 -1.20 1.89; C11 3.89 0.20 2.21; C12 4.34 1.33 3.11; H13 5.43 1.44 3.05; H14 4.08 1.11 4.16; H15 3.91 2.31 2.84; C16 4.74 -1.03 2.30; H17 4.20 -1.96 2.53; H18 6.00 -1.31 1.47; H19 5.53 -0.90 3.06; Ru(s) -0.38 -1.51 0.02; Ru(s) 0.97 0.87 0.06; Ru(s) 2.35 -1.55 -0.01; Ru(s) 3.73 0.82 0.07; Ru(s) 5.08 -1.50 0.07"}}, "notes": ["No barrier was sought between the gas and its adsorbed state."], "run_times": ["a search for a fragment's poses with the learned potential PET-MAD (83 atoms): 241 s on 16 vCPUs (AMD EPYC).", "a search for a step's saddles with the learned potential PET-MAD (83 atoms): 307 s on 16 vCPUs (AMD EPYC).", "rev-vdW-DF2 search for a saddle and its ends in our DFT code, with the learned potential PET-MAD choosing the steps (83 atoms): 686 s on 16 vCPUs (AMD EPYC).", "rev-vdW-DF2 relaxation of a slab in our DFT code (64 atoms): 29 s on 16 vCPUs (AMD EPYC).", "rev-vdW-DF2 single point on a slab in our DFT code, with a search for lower electronic states, 3 runs (64 to 83 atoms): 18 to 319 s each on 16 vCPUs (AMD EPYC).", "r²SCAN+rVV10 single point on a slab in our DFT code, with a search for lower electronic states, 2 runs (64 to 83 atoms): 115 to 135 s each on 16 vCPUs (AMD EPYC).", "optB88-vdW single point on a slab in our DFT code, with a search for lower electronic states, 2 runs (64 to 83 atoms): 35 to 47 s each on 16 vCPUs (AMD EPYC).", "RPBE single point on a slab in our DFT code, with a search for lower electronic states, 2 runs (64 to 83 atoms): 31 to 36 s each on 16 vCPUs (AMD EPYC).", "rev-vdW-DF2 force constants of an adsorbate by finite differences in our DFT code, 4 runs (83 atoms): 311 to 409 s each on 16 vCPUs (AMD EPYC)."]}